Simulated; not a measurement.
{"formula": "C26H34Br2N2", "space_group": "P-1", "property": "band gap under pressure", "method": {"name": "r²SCAN+rVV10, from cells of slightly less and more volume with the shape and atoms relaxed, at 0 K", "program": "dft", "known_error": "In our tests of r²SCAN on nine mostly stiff crystals without moments, the gap's dE/d ln V was on average 1.0 eV from the measured one and its dE/dP 7 meV per GPa, though a soft crystal's error per GPa can be many times that."}, "notes": ["Its molecules, chains or layers are only weakly bound to one another, so the modulus, and any slope per GPa, is rough.", "The remaining notes are on the crystal's structure and ground state.", "In a crystal of molecules, the gap in r²SCAN+rVV10 was typically 35 to 45% narrower than by G₀W₀ in our tests."], "caution": "Some of these results are doubtful; see the notes after them.", "structure": {"cell": {"a": 5.827, "b": 9.838, "c": 10.09, "alpha": 92.92, "beta": 92.54, "gamma": 95.75}, "sites": [["C", "2i", 0.0051, 0.4553, 0.4353], ["C", "2i", 0.0292, 0.547, 0.2069], ["C", "2i", 0.0569, 0.9305, 0.8229], ["C", "2i", 0.0829, 0.957, 0.2249], ["C", "2i", 0.0911, 0.8267, 0.7098], ["C", "2i", 0.1339, 0.533, 0.3315], ["C", "2i", 0.1403, 0.2353, 0.356], ["C", "2i", 0.1489, 0.6136, 0.1086], ["C", "2i", 0.2785, 0.1223, 0.4048], ["C", "2i", 0.3126, 0.0166, 0.2932], ["C", "2i", 0.3614, 0.5903, 0.3576], ["C", "2i", 0.3766, 0.6652, 0.1364], ["C", "2i", 0.4839, 0.6567, 0.2607], ["H", "2i", 0.0179, 0.1034, 0.7049], ["H", "2i", 0.0343, 0.1223, 0.0984], ["H", "2i", 0.0652, 0.6251, 0.0126], ["H", "2i", 0.1124, 0.8865, 0.1417], ["H", "2i", 0.1489, 0.4951, 0.8145], ["H", "2i", 0.1743, 0.5705, 0.604], ["H", "2i", 0.1908, 0.7467, 0.7467], ["H", "2i", 0.0336, 0.2865, 0.5392], ["H", "2i", 0.1928, 0.8773, 0.6337], ["H", "2i", 0.1853, 0.0716, 0.4842], ["H", "2i", 0.2235, 0.9744, 0.8683], ["H", "2i", 0.2396, 0.2894, 0.281], ["H", "2i", 0.3397, 0.2996, 0.7175], ["H", "2i", 0.4075, 0.9352, 0.3315], ["H", "2i", 0.4207, 0.0658, 0.2193], ["H", "2i", 0.4446, 0.1681, 0.4497], ["H", "2i", 0.4491, 0.5842, 0.4538], ["N", "2i", 0.1213, 0.3349, 0.4671], ["Br", "2i", 0.454, 0.2498, 0.9994]], "relaxed_in": "r²SCAN+rVV10", "starting_structure": "a measured one from the Crystallography Open Database"}, "values": {"gap_slope_with_pressure_meV_per_GPa": -57.9, "gap_slope_with_log_volume_eV": 0.6, "least_direct_gap_slope_with_log_volume_eV": 0.45, "hydrostatic_bulk_modulus_GPa": 10.3}, "ground_state": {"method": "r²SCAN+rVV10", "program": "dft", "energy_above_hull_meV_per_atom": 160, "band_gap_eV": 3.68, "magnetic_order": "none"}, "notes_on_the_results": {"notes": ["With 2% less and more volume (steps of 0.02 in ln V), and the shape and atoms relaxed, the pressure changes by +0.22 and −0.19 GPa, which is a bulk modulus of 10.3 GPa. Each 1% of volume changes a by 0.40%, b by 0.46% and c by 0.17%, and the angles too.", "The r²SCAN+rVV10 gap changes by −12 meV when squeezed and by +11 meV when stretched, so dE/d ln V is 0.60 eV and dE/dP is −57.9 meV per GPa.", "The least direct gap changes by −9 meV when squeezed and by +9 meV when stretched, so its dE/d ln V is 0.45 eV and its dE/dP is −43.8 meV per GPa.", "A slope of under 1 eV in the volume is within the method's error, so even its sign is unsure.", "The remaining notes are on the crystal's structure and ground state.", "Its volume ends 5% smaller than in the measured structure from which it began. The calculation leaves out thermal and zero-point expansion."]}, "run_times": {"this_property": ["r²SCAN+rVV10 relaxation in a fixed cell, 11 runs (64 atoms, 80 k-points): from 24 s (5 steps) to 2.8 min (9 steps) on 16 vCPUs, summing to 16 min.", "r²SCAN+rVV10 single point with band energies, 3 runs (64 atoms, 16 k-points, bands at 52 k-points): 23 to 24 s each on 16 vCPUs (Intel Xeon), summing to 71 s.", "Together these used 4.6 vCPU-hours."]}}